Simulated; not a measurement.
{"formula": "Li2PbMgCl6", "space_group": "R3", "property": "electric field gradients and quadrupole couplings", "method": {"name": "r²SCAN", "program": "dft", "known_error": "In our tests on 74 crystals, 83 quadrupole couplings of various elements lay typically 10% from the measured ones, and within 25% four times in five, though small ones can be far off."}, "notes": ["The gradients are for atoms at rest. Vzz is the tensor's principal value of largest size. A coupling is the size of eQVzz/h, for the isotope's tabulated quadrupole moment Q (Stone, IAEA, INDC(NDS)-0833, 2021). A site's number counts its element's sites in the structure's order.", "Spin–orbit coupling is left out, which can move the gradients at and beside Pb. In our tests it moved some heavy elements' by next to nothing, and Bi's in Bi₂Se₃ by over half.", "We haven't compared a gradient at Pb with measurement, so the known error doesn't cover it.", "The remaining notes are on the crystal's structure and ground state.", "Without spin–orbit coupling, the gap in r²SCAN of a halide of Tl or Pb is typically about 10% too narrow.", "With spin–orbit coupling a gap in r²SCAN is usually too narrow, so it needn't be nearer the real one than the gap without."], "values": {"sites": {"Li1": {"Vzz_1e21_V_per_m2": 0.036, "asymmetry": 0.0, "isotope": "7Li", "quadrupole_coupling_size_MHz": 0.034, "highest_NQR_line_MHz": 0.017}, "Li2": {"Vzz_1e21_V_per_m2": 0.0}, "Pb": {"Vzz_1e21_V_per_m2": 4.76, "asymmetry": 0.0}, "Mg": {"Vzz_1e21_V_per_m2": 0.055, "asymmetry": 0.0, "isotope": "25Mg", "quadrupole_coupling_size_MHz": 0.265, "highest_NQR_line_MHz": 0.08}, "Cl1": {"Vzz_1e21_V_per_m2": 6.05, "asymmetry": 0.73, "Vzz_axis": "at 66° to its shortest bond (to Li)", "isotope": "35Cl", "quadrupole_coupling_size_MHz": 11.9, "highest_NQR_line_MHz": 6.48}, "Cl2": {"Vzz_1e21_V_per_m2": 4.72, "asymmetry": 0.58, "Vzz_axis": "at 70° to its shortest bond (to Li)", "isotope": "35Cl", "quadrupole_coupling_size_MHz": 9.33, "highest_NQR_line_MHz": 4.92}}}, "structure": {"cell": {"a": 6.596, "c": 18.083}, "sites": [["Li", "3a", 0, 0, 0], ["Li", "3a", 0, 0, 0.4904], ["Pb", "3a", 0, 0, 0.1999], ["Mg", "3a", 0, 0, 0.6893], ["Cl", "9b", 0.0002, 0.3353, 0.4245], ["Cl", "9b", 0.0174, 0.6186, 0.2661]], "relaxed_in": "r²SCAN", "starting_structure": "a calculated one from the Alexandria database"}, "ground_state": {"method": "r²SCAN", "program": "dft", "energy_above_hull_meV_per_atom": 42, "magnetic_order": "none"}, "notes_on_the_results": {"notes": ["By Löwdin's projections, Cl1's p orbital along the axis of Vzz holds 1.83 electrons, and the two across it 1.93 each on average; Cl2's p orbital along the axis of Vzz holds 1.82 electrons, and the two across it 1.92 each on average. These counts move charge from anions to cations, so they compare only between sites with like neighbours, and to about 0.03 electron. In our tests an imbalance of under 0.2 electron followed the gradient poorly.", "At Li2, Vzz is under 0.005 in size, and is counted as zero."]}, "run_times": {"this_property": ["r²SCAN single point with electric field gradients (10 atoms, 200 k-points): 24 s on 4 vCPUs (Intel Xeon).", "r²SCAN single point (10 atoms, 200 k-points): 28 s on 4 vCPUs (Intel Xeon).", "Together these used 3.5 vCPU-minutes."]}}